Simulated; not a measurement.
{"series": "A free film of monoclinic (P2₁/c) Hf0.5Zr0.5O2 with (010) faces, 6 layers of cations thick, at its crystal's own lattice, with n × (HCl taken up) on each face of the cell", "what_changes": "the number n", "about": "These values are gathered from the members' own records, and the series may have further members that aren't given here. A pair of members is compared in the methods that have both. The methods disagree on it if two put it in opposite orders, each by more than any stated margin, and it's otherwise too close to tell if one is within that margin. Signs are counted likewise. A percentage is null where the mean size is within the margin. Agreement between methods doesn't show that they're right.", "quantities": [{"quantity": "the mean surface energy of its two faces, against free HCl at 0 K, in J/m²", "methods_and_checks": ["Single points, in VASP unless another code is named, on r²SCAN+rVV10 structures that the learned potential PET-MAD searched, at 0 K with static nuclei. One-shot HSE06 is HSE06's energy and levels on r²SCAN+rVV10's orbitals, without self-consistency. It hasn't been checked against measurements. A search with twice the effort, from another seed, found a lower form, by over 0.02 J/m², in 3 of 34 films with an ending or moved ions that keep their phase. The largest gain was 0.09 J/m², or 8% of their mean surface energy. The records give the forms so found, but a film with no such start may have missed as much."], "members": [{"member": "n = 1", "note": "It lies on another cut of the crystal than the one that breaks the fewest bonds, on which it ended higher or left its phase. Its cut leaves part of a rumpled layer on each face, so each of its layers here joins parts of two. Like films may lie on either cut, and a difference between them can be mainly due to that. The bare film that its change counts from lies on another cut of the crystal, so that change includes rearranging the film from one cut to the other.", "r²SCAN+rVV10": 0.599, "r²SCAN": 0.436, "PBEsol": 0.386, "LDA": 0.456, "one-shot HSE06": 0.328, "HSE06": 0.324}, {"member": "n = 2", "r²SCAN+rVV10": -0.131, "r²SCAN": -0.103, "PBEsol": -0.177, "LDA": -0.458, "one-shot HSE06": -0.031, "HSE06": -0.035}], "agreement": {"margin": 0.02, "all methods": {"on_each_member's_sign": {"agree": 2, "disagree": 0}, "on_each_pair's_order": {"agree": 1, "disagree": 0}}, "r²SCAN against r²SCAN+rVV10": {"on_each_member's_sign": {"agree": 2, "disagree": 0}, "on_each_pair's_order": {"agree": 1, "disagree": 0}, "mean_difference": -0.0675, "mean_absolute_difference_as_percent_of_the_mean_size": 26.2, "mean_absolute_difference_in_changes_between_members_as_percent_of_their_mean_size": 26.2}, "PBEsol against r²SCAN+rVV10": {"on_each_member's_sign": {"agree": 2, "disagree": 0}, "on_each_pair's_order": {"agree": 1, "disagree": 0}, "mean_difference": -0.129, "mean_absolute_difference_as_percent_of_the_mean_size": 35.5, "mean_absolute_difference_in_changes_between_members_as_percent_of_their_mean_size": 22.9}, "LDA against r²SCAN+rVV10": {"on_each_member's_sign": {"agree": 2, "disagree": 0}, "on_each_pair's_order": {"agree": 1, "disagree": 0}, "mean_difference": -0.235, "mean_absolute_difference_as_percent_of_the_mean_size": 64.4, "mean_absolute_difference_in_changes_between_members_as_percent_of_their_mean_size": 25.2}, "one-shot HSE06 against r²SCAN+rVV10": {"on_each_member's_sign": {"agree": 2, "disagree": 0}, "on_each_pair's_order": {"agree": 1, "disagree": 0}, "mean_difference": -0.0855, "mean_absolute_difference_as_percent_of_the_mean_size": 50.8, "mean_absolute_difference_in_changes_between_members_as_percent_of_their_mean_size": 50.8}, "HSE06 against r²SCAN+rVV10": {"on_each_member's_sign": {"agree": 2, "disagree": 0}, "on_each_pair's_order": {"agree": 1, "disagree": 0}, "mean_difference": -0.0895, "mean_absolute_difference_as_percent_of_the_mean_size": 50.8, "mean_absolute_difference_in_changes_between_members_as_percent_of_their_mean_size": 50.8}}}, {"quantity": "the film's energy over the compound's usual crystal, against free HCl at 0 K, in meV per cation", "methods_and_checks": ["Single points, in VASP unless another code is named, on r²SCAN+rVV10 structures that the learned potential PET-MAD searched, at 0 K with static nuclei. One-shot HSE06 is HSE06's energy and levels on r²SCAN+rVV10's orbitals, without self-consistency. It hasn't been checked against measurements. A search with twice the effort, from another seed, found a lower form, by over 0.02 J/m², in 3 of 34 films with an ending or moved ions that keep their phase. The largest gain was 0.09 J/m², or 8% of their mean surface energy. The records give the forms so found, but a film with no such start may have missed as much."], "members": [{"member": "n = 1", "note": "It lies on another cut of the crystal than the one that breaks the fewest bonds, on which it ended higher or left its phase. Its cut leaves part of a rumpled layer on each face, so each of its layers here joins parts of two. Like films may lie on either cut, and a difference between them can be mainly due to that. The bare film that its change counts from lies on another cut of the crystal, so that change includes rearranging the film from one cut to the other.", "r²SCAN+rVV10": 165.6, "r²SCAN": 120.6, "PBEsol": 106.6, "LDA": 125.9, "one-shot HSE06": 90.5, "HSE06": 89.4}, {"member": "n = 2", "r²SCAN+rVV10": -36.2, "r²SCAN": -28.5, "PBEsol": -48.9, "LDA": -126.5, "one-shot HSE06": -8.4, "HSE06": -9.8}], "agreement": {"margin": 3.0, "all methods": {"on_each_member's_sign": {"agree": 2, "disagree": 0}, "on_each_pair's_order": {"agree": 1, "disagree": 0}}, "r²SCAN against r²SCAN+rVV10": {"on_each_member's_sign": {"agree": 2, "disagree": 0}, "on_each_pair's_order": {"agree": 1, "disagree": 0}, "mean_difference": -18.6, "mean_absolute_difference_as_percent_of_the_mean_size": 26.1, "mean_absolute_difference_in_changes_between_members_as_percent_of_their_mean_size": 26.1}, "PBEsol against r²SCAN+rVV10": {"on_each_member's_sign": {"agree": 2, "disagree": 0}, "on_each_pair's_order": {"agree": 1, "disagree": 0}, "mean_difference": -35.8, "mean_absolute_difference_as_percent_of_the_mean_size": 35.5, "mean_absolute_difference_in_changes_between_members_as_percent_of_their_mean_size": 22.9}, "LDA against r²SCAN+rVV10": {"on_each_member's_sign": {"agree": 2, "disagree": 0}, "on_each_pair's_order": {"agree": 1, "disagree": 0}, "mean_difference": -65.0, "mean_absolute_difference_as_percent_of_the_mean_size": 64.4, "mean_absolute_difference_in_changes_between_members_as_percent_of_their_mean_size": 25.1}, "one-shot HSE06 against r²SCAN+rVV10": {"on_each_member's_sign": {"agree": 2, "disagree": 0}, "on_each_pair's_order": {"agree": 1, "disagree": 0}, "mean_difference": -23.6, "mean_absolute_difference_as_percent_of_the_mean_size": 51.0, "mean_absolute_difference_in_changes_between_members_as_percent_of_their_mean_size": 51.0}, "HSE06 against r²SCAN+rVV10": {"on_each_member's_sign": {"agree": 2, "disagree": 0}, "on_each_pair's_order": {"agree": 1, "disagree": 0}, "mean_difference": -24.9, "mean_absolute_difference_as_percent_of_the_mean_size": 50.8, "mean_absolute_difference_in_changes_between_members_as_percent_of_their_mean_size": 50.8}}}, {"quantity": "the film's gap, in eV", "methods_and_checks": ["Single points, in VASP unless another code is named, on r²SCAN+rVV10 structures that the learned potential PET-MAD searched, at 0 K with static nuclei. One-shot HSE06 is HSE06's energy and levels on r²SCAN+rVV10's orbitals, without self-consistency. The crystals' ionisation energies in HSE06, one-shot or self-consistent, against 9 from photoemission on oxides and GaN: 7% off on average (our mark is 10%), and 3 are too large in size; the changes between them are 71% off (mark 50%), and 24 of 27 go the right way. This missed our marks. A search with twice the effort, from another seed, found a lower form, by over 0.02 J/m², in 3 of 34 films with an ending or moved ions that keep their phase. The largest gain was 0.09 J/m², or 8% of their mean surface energy. The records give the forms so found, but a film with no such start may have missed as much. With hydrogen on the faces, the levels depend on which of several nearly tied arrangements is lowest. In 33 of our first 94 watered films with several forms, those within 0.1 eV of each other differed by over 0.5 eV in the vacuum's step, and by up to 1.9 eV, or 30% of an ionisation energy. One-shot gaps are wider than self-consistent ones by 10% in TiO2, 32% in CeO2, and within 5% of them in our other compounds that had both."], "members": [{"member": "n = 1", "note": "It lies on another cut of the crystal than the one that breaks the fewest bonds, on which it ended higher or left its phase. Its cut leaves part of a rumpled layer on each face, so each of its layers here joins parts of two. Like films may lie on either cut, and a difference between them can be mainly due to that. The bare film that its change counts from lies on another cut of the crystal, so that change includes rearranging the film from one cut to the other.", "r²SCAN+rVV10": 4.51, "one-shot HSE06": 5.7, "HSE06": 5.61}, {"member": "n = 2", "r²SCAN+rVV10": 3.69, "one-shot HSE06": 4.79, "HSE06": 4.66}], "agreement": {"margin": 0.05, "all methods": {"on_each_member's_sign": {"agree": 2, "disagree": 0}, "on_each_pair's_order": {"agree": 1, "disagree": 0}}, "one-shot HSE06 against r²SCAN+rVV10": {"on_each_member's_sign": {"agree": 2, "disagree": 0}, "on_each_pair's_order": {"agree": 1, "disagree": 0}, "mean_difference": 1.15, "mean_absolute_difference_as_percent_of_the_mean_size": 27.9, "mean_absolute_difference_in_changes_between_members_as_percent_of_their_mean_size": 11.0}, "HSE06 against r²SCAN+rVV10": {"on_each_member's_sign": {"agree": 2, "disagree": 0}, "on_each_pair's_order": {"agree": 1, "disagree": 0}, "mean_difference": 1.04, "mean_absolute_difference_as_percent_of_the_mean_size": 25.2, "mean_absolute_difference_in_changes_between_members_as_percent_of_their_mean_size": 15.9}}}, {"quantity": "the crystal's ionisation energy through the film's faces, as their mean, in eV", "methods_and_checks": ["Single points, in VASP unless another code is named, on r²SCAN+rVV10 structures that the learned potential PET-MAD searched, at 0 K with static nuclei. One-shot HSE06 is HSE06's energy and levels on r²SCAN+rVV10's orbitals, without self-consistency. The crystals' ionisation energies in HSE06, one-shot or self-consistent, against 9 from photoemission on oxides and GaN: 7% off on average (our mark is 10%), and 3 are too large in size; the changes between them are 71% off (mark 50%), and 24 of 27 go the right way. This missed our marks. A search with twice the effort, from another seed, found a lower form, by over 0.02 J/m², in 3 of 34 films with an ending or moved ions that keep their phase. The largest gain was 0.09 J/m², or 8% of their mean surface energy. The records give the forms so found, but a film with no such start may have missed as much. With hydrogen on the faces, the levels depend on which of several nearly tied arrangements is lowest. In 33 of our first 94 watered films with several forms, those within 0.1 eV of each other differed by over 0.5 eV in the vacuum's step, and by up to 1.9 eV, or 30% of an ionisation energy. One-shot gaps are wider than self-consistent ones by 10% in TiO2, 32% in CeO2, and within 5% of them in our other compounds that had both."], "members": [{"member": "n = 1", "note": "It lies on another cut of the crystal than the one that breaks the fewest bonds, on which it ended higher or left its phase. Its cut leaves part of a rumpled layer on each face, so each of its layers here joins parts of two. Like films may lie on either cut, and a difference between them can be mainly due to that. The bare film that its change counts from lies on another cut of the crystal, so that change includes rearranging the film from one cut to the other.", "r²SCAN+rVV10": 8.35, "one-shot HSE06": 9.08, "HSE06": 9.07}, {"member": "n = 2", "r²SCAN+rVV10": 8.48, "one-shot HSE06": 9.21, "HSE06": 9.22}], "agreement": {"margin": 0.05, "all methods": {"on_each_member's_sign": {"agree": 2, "disagree": 0}, "on_each_pair's_order": {"agree": 1, "disagree": 0}}, "one-shot HSE06 against r²SCAN+rVV10": {"on_each_member's_sign": {"agree": 2, "disagree": 0}, "on_each_pair's_order": {"agree": 1, "disagree": 0}, "mean_difference": 0.73, "mean_absolute_difference_as_percent_of_the_mean_size": 8.7, "mean_absolute_difference_in_changes_between_members_as_percent_of_their_mean_size": 0.0}, "HSE06 against r²SCAN+rVV10": {"on_each_member's_sign": {"agree": 2, "disagree": 0}, "on_each_pair's_order": {"agree": 1, "disagree": 0}, "mean_difference": 0.73, "mean_absolute_difference_as_percent_of_the_mean_size": 8.7, "mean_absolute_difference_in_changes_between_members_as_percent_of_their_mean_size": 15.4}}}, {"quantity": "the energy of the change from the bare film, against free HCl at 0 K, in eV for each (HCl taken up)", "methods_and_checks": ["Single points, in VASP unless another code is named, on r²SCAN+rVV10 structures that the learned potential PET-MAD searched, at 0 K with static nuclei. One-shot HSE06 is HSE06's energy and levels on r²SCAN+rVV10's orbitals, without self-consistency. It hasn't been checked against measurements. A search with twice the effort, from another seed, found a lower form, by over 0.02 J/m², in 3 of 34 films with an ending or moved ions that keep their phase. The largest gain was 0.09 J/m², or 8% of their mean surface energy. The records give the forms so found, but a film with no such start may have missed as much."], "members": [{"member": "n = 1", "note": "It lies on another cut of the crystal than the one that breaks the fewest bonds, on which it ended higher or left its phase. Its cut leaves part of a rumpled layer on each face, so each of its layers here joins parts of two. Like films may lie on either cut, and a difference between them can be mainly due to that. The bare film that its change counts from lies on another cut of the crystal, so that change includes rearranging the film from one cut to the other.", "r²SCAN+rVV10": -1.805, "r²SCAN": -1.705, "PBEsol": -1.675, "LDA": -1.976, "one-shot HSE06": -1.704, "HSE06": -1.71}, {"member": "n = 2", "r²SCAN+rVV10": -1.508, "r²SCAN": -1.3, "PBEsol": -1.304, "LDA": -1.745, "one-shot HSE06": -1.149, "HSE06": -1.152}], "agreement": {"margin": 0.03, "all methods": {"on_each_member's_sign": {"agree": 2, "disagree": 0}, "on_each_pair's_order": {"agree": 1, "disagree": 0}}, "r²SCAN against r²SCAN+rVV10": {"on_each_member's_sign": {"agree": 2, "disagree": 0}, "on_each_pair's_order": {"agree": 1, "disagree": 0}, "mean_difference": 0.154, "mean_absolute_difference_as_percent_of_the_mean_size": 9.3, "mean_absolute_difference_in_changes_between_members_as_percent_of_their_mean_size": 36.4}, "PBEsol against r²SCAN+rVV10": {"on_each_member's_sign": {"agree": 2, "disagree": 0}, "on_each_pair's_order": {"agree": 1, "disagree": 0}, "mean_difference": 0.167, "mean_absolute_difference_as_percent_of_the_mean_size": 10.1, "mean_absolute_difference_in_changes_between_members_as_percent_of_their_mean_size": 24.9}, "LDA against r²SCAN+rVV10": {"on_each_member's_sign": {"agree": 2, "disagree": 0}, "on_each_pair's_order": {"agree": 1, "disagree": 0}, "mean_difference": -0.204, "mean_absolute_difference_as_percent_of_the_mean_size": 12.3, "mean_absolute_difference_in_changes_between_members_as_percent_of_their_mean_size": 22.2}, "one-shot HSE06 against r²SCAN+rVV10": {"on_each_member's_sign": {"agree": 2, "disagree": 0}, "on_each_pair's_order": {"agree": 1, "disagree": 0}, "mean_difference": 0.23, "mean_absolute_difference_as_percent_of_the_mean_size": 13.9, "mean_absolute_difference_in_changes_between_members_as_percent_of_their_mean_size": 86.9}, "HSE06 against r²SCAN+rVV10": {"on_each_member's_sign": {"agree": 2, "disagree": 0}, "on_each_pair's_order": {"agree": 1, "disagree": 0}, "mean_difference": 0.226, "mean_absolute_difference_as_percent_of_the_mean_size": 13.6, "mean_absolute_difference_in_changes_between_members_as_percent_of_their_mean_size": 87.9}}}, {"quantity": "the mean surface stress, in N/m", "methods_and_checks": ["Single points, in VASP unless another code is named, on r²SCAN+rVV10 structures that the learned potential PET-MAD searched, at 0 K with static nuclei. One-shot HSE06 is HSE06's energy and levels on r²SCAN+rVV10's orbitals, without self-consistency. It hasn't been checked against measurements. A search with twice the effort, from another seed, found a lower form, by over 0.02 J/m², in 3 of 34 films with an ending or moved ions that keep their phase. The largest gain was 0.09 J/m², or 8% of their mean surface energy. The records give the forms so found, but a film with no such start may have missed as much."], "members": [{"member": "n = 1", "note": "It lies on another cut of the crystal than the one that breaks the fewest bonds, on which it ended higher or left its phase. Its cut leaves part of a rumpled layer on each face, so each of its layers here joins parts of two. Like films may lie on either cut, and a difference between them can be mainly due to that. The bare film that its change counts from lies on another cut of the crystal, so that change includes rearranging the film from one cut to the other.", "r²SCAN+rVV10": -1.2}, {"member": "n = 2", "r²SCAN+rVV10": -2.88}]}]}